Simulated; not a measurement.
{"material": "amorphous Si₈₈P₁₂ oxide", "nominal_atomic_percent": {"O": 67.32, "P": 3.92, "Si": 28.76}, "how_its_cells_were_made": "The learned potential PET-MAD-S 1.6 cooled 6 melts of about 101 atoms (starting temperature 4300 to 4400 K) at 95 to 98 K/ps, with its pressure corrected to DFT's, to 45% of their starting temperature, and then to 300 K in a few ps. VASP, in r²SCAN+rVV10 without spin, then relaxed each glass's atoms and volume at 0 K. Springs kept the hot anions from pairing. So fast a quench leaves more disorder than a real glass has, and the composition may really crystallise or unmix.", "cells": 6, "density": {"method": "The volume that VASP's r²SCAN+rVV10 gave after the learned potential's quench.", "known_error": "It was 4% from the measured density (root mean square) in 45 oxide glasses and dense films.", "g_per_cm3": 2.32}, "thermal_conductivity": {"method": "Calculated by the harmonic theory of Allen and Feldman, in r²SCAN+rVV10 without spin, by our plane-wave PAW DFT code. That relaxed each cell's atoms again at its volume, to 0.003 eV/Å, and found its force constants by perturbation theory, at 500 eV and Γ. They were interpolated to 4×4×4 wavevectors, with the long-ranged forces of the Born charges. A mode's diffusivity sums its couplings to the others by the heat flux, and we gave that sum's delta function a Gaussian's standard deviation of 1.5 meV, which is four spacings of the lower half of the modes. The modes have Bose–Einstein statistics, and the structure is frozen at every temperature. Anharmonicity, the long free paths of sound waves, any electrons' heat and a film's interfaces are left out.", "known_error": "It usually reads low, and it failed its check on films. For about 55 bulk oxide glasses at room temperature, it gave a median 0.8 of the measured value, and 0.65 to 1.1 for eight in ten. About a quarter of those were measured as diffusivities, which we multiplied by our own heat capacities. For 19 oxide and nitride films the median was 0.8 too, but that range was 0.5 to 1.6, and it predicted the changes between one laboratory's films no better than assuming none. In–Zn and In–Ga–Zn oxides read 0.45 to 0.75, and no oxide of Hf or Zr could be checked. Other temperatures are nearly unchecked, and the cold values can be much lower still, as Si₃N₄'s was at 100 K.", "numerical_tests": "In tests on three to fourteen oxide cells each, other k-points, a higher cutoff or HSE06 moved the value at 300 K by under 2%. Twice the atoms moved Al₂O₃'s by 2%, and SiO₂'s by −1 ± 8%. VASP's force constants, with our own sum, agreed within 3% in two cells.", "at_300_k_w_per_m_k": 0.94, "its_standard_error_over_the_cells": 0.03, "by_cell_at_300_k_w_per_m_k": {"1": 1.01, "2": 0.842, "3": 1.01, "4": 1.01, "5": 0.857, "6": 0.91}, "thermal_diffusivity_at_300_k_mm2_per_s": 0.553, "by_temperature_w_per_m_k": {"100 K": 0.468, "150 K": 0.65, "200 K": 0.777, "250 K": 0.87, "300 K": 0.94, "400 K": 1.04, "500 K": 1.1, "600 K": 1.14}}, "minimum_thermal_conductivity": {"method": "Cahill and Pohl's formula, for comparison, with the speeds of sound from Voigt's averages of VASP's r²SCAN+rVV10 elastic constants. For those a learned potential proposed how the ions follow a strain.", "known_error": "For about 75 oxides and nitrides, the value at 300 K was a median 1.0 times the measured one, and 0.7 to 1.6 for eight in ten. Such cells' Young's moduli average about a fifth under the measured ones, so the speeds are probably a tenth low.", "longitudinal_and_transverse_speeds_km_per_s": [5.72, 3.52], "at_300_k_w_per_m_k": 1.0, "at_high_temperature_w_per_m_k": 1.2}, "thermodynamics": {"method": "Our harmonic sums over the same r²SCAN+rVV10 modes of our DFT code, at constant volume.", "known_error": "They weren't checked against measurements. They leave out anharmonicity, expansion, the glass transition and the configurational entropy.", "heat_capacity_j_per_g_k": {"100 K": 0.261, "150 K": 0.41, "200 K": 0.535, "250 K": 0.641, "300 K": 0.731, "400 K": 0.87, "500 K": 0.966, "600 K": 1.03}, "vibrational_entropy_at_300_k_j_per_k_and_mole_of_atoms": 14.1, "zero_point_energy_mev_per_atom": 105.0}, "vibrations": {"method": "Our sums over the same harmonic r²SCAN+rVV10 modes and Allen–Feldman diffusivities of our DFT code, with the cells pooled. A participation ratio is 1 where all atoms share a mode's energy equally.", "known_error": "They weren't checked against measurements. In four cells of various glasses, VASP's wavenumbers agreed within about 5 cm⁻¹ (root mean square). So small a cell describes the lowest band poorly, and overstates a localised mode's participation ratio.", "columns": ["per cent of the modes", "their mean diffusivity in mm²/s", "per cent of the conductivity at 300 K", "their mean participation ratio at Γ", "per cent of the infrared intensity at Γ, by the Born charges of every cell"], "by_wavenumber_per_cm": {"0 to 100": [6.5, 0.924, 18.1, 0.46, 0.0], "100 to 200": [11.1, 0.85, 27.7, 0.51, 0.2], "200 to 300": [11.2, 0.646, 19.7, 0.48, 0.6], "300 to 400": [13.1, 0.478, 15.3, 0.49, 3.7], "400 to 500": [12.2, 0.319, 8.3, 0.45, 12.1], "500 to 600": [5.3, 0.277, 2.6, 0.42, 2.3], "600 to 700": [4.7, 0.39, 2.6, 0.37, 2.0], "700 to 800": [6.2, 0.353, 2.5, 0.32, 3.5], "800 to 900": [7.5, 0.179, 1.3, 0.23, 5.7], "900 to 1000": [2.6, 0.055, 0.1, 0.07, 11.2], "1000 to 1100": [8.1, 0.159, 0.6, 0.19, 39.7], "1100 to 1200": [7.3, 0.257, 0.7, 0.24, 14.1], "1200 to 1300": [3.2, 0.245, 0.2, 0.14, 3.5], "1300 to 1400": [1.0, 0.028, 0.0, 0.03, 1.4], "1400 to 1500": [0.1, 0.004, 0.0, 0.03, 0.1]}}, "dielectric_response": {"method": "Perturbation theory in r²SCAN+rVV10 by our DFT code, on a shifted 2×2×2 mesh, with the ions' part from the harmonic modes at Γ. One soft mode can dominate that part in a cell, so these are medians over every cell.", "known_error": "These weren't themselves checked against measurements. In 356 oxide cells both constants were a median 2% above those of a method in VASP, whose static constant erred by about 25% against measured oxides. That one was 1.6 to 1.8 times too high for five of nine films with much La or Zr, and only 0.4 to 0.6 of the four highest measured constants, those of Nb₂O₅, SrTa₂O₆, LaLuO₃ and a bismuth borate.", "electronic_dielectric_constant": 2.2, "static_dielectric_constant": 4.01, "mean_born_charges_e": {"O": -1.59, "P": 3.37, "Si": 3.25}}, "run_times": ["r²SCAN+rVV10 relaxation, perturbation theory with a field and Allen–Feldman sums in our DFT code, 6 runs (101 atoms): 314 to 491 s each on 16 vCPUs (AMD EPYC)."]}